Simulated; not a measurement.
{"formula": "Y3IrAg2", "space_group": "P-3m1", "property": "relaxed structure and formation energy", "method": {"name": "r²SCAN", "program": "dft", "known_error": "On alloys and other crystals with few anions or none in our tests, it missed measured formation enthalpies by 0.05 eV per atom and volumes by 1.5% on average. Its competing phases and elements may have used any of our builds. Put on one zero, their energies agreed within 0.13 meV per atom in nine of ten, but about one magnetic run in fifty ended in another state."}, "notes": ["A learned potential took the relaxation's first steps, and DFT finished it. No distortion of lower symmetry was looked for, except any that an order of spins or orbitals brings, so the crystal may be unstable against one.", "The values with spin–orbit coupling rest on a further run, with no atom moved. All the others leave it out.", "The hull is built from a list of measured and predicted phases of these elements, in the same method. Most of those were relaxed by a learned potential and then loosely by DFT, which in a few left the potential's cell as it was.", "In our tests the cohesive energies of 22 transition metals missed by 0.4 eV per atom on average, and a compound carries its elements' errors in proportion.", "The states at the Fermi level are averaged over about 0.1 eV.", "A label such as Y1 counts that element's sites, in the structure's order.", "The formation energy is relative to hcp Y (ferromagnetic in r²SCAN, unlike the real metal; the moments lower that metal by about 40 meV per Y atom), fcc Ir and fcc Ag."], "caution": "Some of these results are doubtful; see the notes after them.", "values": {"formation_energy_eV_per_atom": -0.536, "energy_above_hull_meV_per_atom": 12, "cohesive_energy_eV_per_atom": 4.74, "band_gap_eV": 0.0, "states_at_fermi_level_per_eV_per_atom": 0.68, "unenhanced_sommerfeld_coefficient_mJ_per_K2_per_mol_of_atoms": 1.59, "density_g_per_cm3": 8.39, "volume_Å3_per_atom": 22.24, "magnetic_order": "none", "formation_energy_with_spin_orbit_eV_per_atom": -0.531, "band_gap_with_spin_orbit_eV": 0.0, "states_at_fermi_level_with_spin_orbit_per_eV_per_atom": 0.68, "dimensions_of_bonding": 3, "is_polar": false, "nearest_neighbours_Å": {"Y–Ag": 3.02, "Y–Ir": 3.02}, "neighbours": {"Y1": "6 Ag at 3.02 Å, 2 Ir at 3.09 Å and 6 Y at 3.62 Å", "Y2": "3 Ir at 3.02 Å, 5 Ag (1 at 3.08, 1 at 3.10 and 3 at 3.15 Å) and 6 Y (3 at 3.40 and 3 at 3.62 Å)", "Ir": "8 Y (6 at 3.02 and 2 at 3.09 Å) and 6 Ag at 3.61 Å", "Ag": "8 Y at 3.02 to 3.15 Å, 3 Ag at 3.41 Å and 3 Ir at 3.61 Å"}, "lowest_mixture_of_other_formulas": [{"formula": "Y4IrAg3", "space_group": "R-3m", "share_of_atoms": 0.533, "formation_energy_eV_per_atom": -0.493, "structure_is_by_analogy": true}, {"formula": "Y5Ir3", "space_group": "P4/ncc", "share_of_atoms": 0.267, "formation_energy_eV_per_atom": -0.832, "structure_is_from": "the Materials Project"}, {"formula": "YAg2", "space_group": "I4/mmm", "share_of_atoms": 0.2, "formation_energy_eV_per_atom": -0.315, "structure_is_from": "the Materials Project"}], "energy_above_that_mixture_meV_per_atom": 12}, "structure": {"cell": {"a": 4.992, "c": 6.184}, "sites": [["Y", "1a", 0, 0, 0], ["Y", "2d", "1/3", "2/3", 0.354], ["Ir", "1b", 0, 0, 0.5], ["Ag", "2d", "1/3", "2/3", 0.8521]], "relaxed_in": "r²SCAN", "before_relaxation": {"source": "a calculated one from the Alexandria database", "space_group": "P-3m1", "cell": {"a": 5.024, "c": 6.216}, "sites": [["Y", "1a", 0, 0, 0], ["Y", "2d", "1/3", "2/3", 0.3533], ["Ir", "1b", 0, 0, 0.5], ["Ag", "2d", "1/3", "2/3", 0.8508]]}}, "notes_on_the_results": {"notes": ["Another structure of this formula, one built by analogy with a form of Sc₃IrAg₂, in space group Cmmm, lies 2 meV per atom below the crystal, which counts as a tie, and has nearly the same volume.", "No lower state came from starting with parallel or opposed spins."]}, "run_times": {"relaxation_and_ground_state": ["The learned potential PET-MAD, first guess at the structure, which DFT may not use (6 atoms): 12 s on 4 vCPUs (Intel Xeon).", "r²SCAN single point, 10 runs: from 3 s (6 atoms, 288 k-points, light settings) to 13 s (12 atoms, 144 k-points, spin-polarised, light settings) on 4 vCPUs, summing to 78 s.", "r²SCAN single point (12 atoms, 144 k-points, spin-polarised, light settings): 14 s on 16 vCPUs (Intel Xeon).", "r²SCAN relaxation (6 atoms, 288 k-points, 5 steps): 9 s on 4 vCPUs (AMD EPYC).", "r²SCAN single point with band energies (6 atoms, 448 k-points, bands at 195 k-points): 12 s on 4 vCPUs (AMD EPYC).", "r²SCAN single point with density of states (6 atoms, 144 k-points, 1,152-point k-mesh for the density of states): 7 s on 4 vCPUs (AMD EPYC).", "r²SCAN+SOC single point with density of states (6 atoms, 144 k-points, 1,152-point k-mesh for the density of states): 10 s on 16 vCPUs (AMD EPYC).", "Together these used 14 vCPU-minutes."]}}